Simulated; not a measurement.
{"material": "amorphous Zr₀.₉Al₀.₁O₁.₆₇N₀.₁₉ on GaN", "family": "amorphous insulators on GaN and silicon carbide", "design": {"channel": "GaN", "host": "Zr", "guest": "Al", "share": 0.1, "nitrogen": 0.1}, "what": "one periodic stack of amorphous Zr₀.₉Al₀.₁O₁.₆₇N₀.₁₉ and GaN(0001), with two interfaces", "formula": "Al4Ga120Zr34H18N128O71", "method": "Quenched from the melt with the learned potential PET-MAD, and partly relaxed in r²SCAN with the channel's inner planes held. The barriers use this stack's line-up, HSE06 edges for the channel, and dielectric-dependent PBE0 edges for the vibrating glass. The channel is two mirrored halves, whose backs are capped with hydrogen and face each other across a gap.", "check_against_measurements": {"summary": "Barriers for holes were compared with 18 photoemission values from three groups, mostly of simple oxides on GaN. A change of insulator within one group's values was 0.63 eV off, against 1.03 eV for predicting no change, but among the metal oxides alone it was hardly better than predicting no change. Barriers for electrons failed the same check (1.6 eV off, no better than no change), and oxynitrides, the interface's own dipole and the other properties are unchecked.", "properties": {"barrier for holes": {"bar": "missed, with an error in a change of 0.63 eV, where 0.5 was allowed and predicting no change gives 1.03", "least_change_taken_as_resolved": "0.65 eV"}}, "failed": {"barrier for electrons": "an error in a change of 1.63 eV, against a bar of 0.50 and 1.60 for predicting no change"}}, "known_limit": "Against 12 measured cases on GaN and SiC, ten of this method's conduction edges were within about 0.8 eV, as often high as low. MgO's was about 3 eV too low, and that of an oxide of Al and Ti 1.5 eV too high. So a change in the barrier for electrons between insulators was no better than predicting none.", "caveats": ["By our own rule, a cell is partly crystallised if its cations' strongest Bragg peak is over half a perfect crystal's. Glassy ones have 0.15 to 0.4 of it, and some lie between.", "The hybrid's gaps of these glasses can miss those of real films by about 2 eV either way. Silica's is 9.9 eV against a measured 8.9 (Afanas'ev and Stesmans, 2000), and MgO's barriers on GaN are 2.3 eV for holes and 0.1 for electrons, against a measured 1.2 and 2.8 (Supardan and colleagues, 2019)."], "against_photoemission": "This very pair wasn't compared. In the check's ZrO₂ on GaN, the insulator's conduction edge over the channel's valence edge is 0.32 eV below one group's measured value, and the barrier for holes is 0.75 eV above one group's measured value. Nitrogen moves the valence edge, and this design may miss by another amount.", "quench_ps": 13.8, "partly_crystallised": false, "strongest_bragg_peak_of_the_cations": 0.328, "barriers_ev": {"electrons": 1.303, "holes": 0.364}, "r2scan_gap_at_one_k_point_ev": 1.963, "largest_force_left_ev_angstrom": 0.098, "structure_from_learned_potential": {"lattice_angstrom": [[9.567, 5.524, 0.0], [-9.567, 5.524, 0.0], [0.0, 0.0, 44.829]], "sites_fractional": [["Ga", 0.0021, 0.5021, 0.6279], ["Ga", 0.1679, 0.8331, 0.6272], ["Ga", 0.9994, 0.0046, 0.6245], ["Ga", 0.1638, 0.3347, 0.6245], ["Ga", 0.334, 0.6639, 0.6265], ["Ga", 0.3293, 0.1643, 0.6245], ["Ga", 0.4917, 0.4907, 0.6268], ["Ga", 0.6668, 0.8384, 0.6277], ["Ga", 0.4958, 0.9973, 0.6267], ["Ga", 0.6625, 0.3325, 0.6246], ["Ga", 0.8322, 0.666, 0.6187], ["Ga", 0.8321, 0.1708, 0.6243], ["N", 0.1681, 0.6675, 0.6125], ["N", 0.3306, 0.9977, 0.6113], ["N", 0.1655, 0.1681, 0.6106], ["N", 0.334, 0.5005, 0.6107], ["N", 0.5001, 0.832, 0.6119], ["N", 0.4972, 0.3303, 0.6105], ["N", 0.6627, 0.6659, 0.6141], ["N", 0.831, 0.0014, 0.6114], ["N", 0.6618, 0.165, 0.6116], ["N", 0.8323, 0.4992, 0.6112], ["N", 1.0, 0.8347, 0.6118], ["N", 0.9972, 0.3366, 0.6107], ["Ga", 0.1672, 0.6667, 0.5687], ["Ga", 0.3334, 0.9995, 0.5681], ["Ga", 0.1671, 0.1676, 0.5675], ["Ga", 0.3334, 0.5004, 0.5678], ["Ga", 0.4996, 0.833, 0.5685], ["Ga", 0.4995, 0.333, 0.5676], ["Ga", 0.6639, 0.6666, 0.5681], ["Ga", 0.8326, 0.0001, 0.5679], ["Ga", 0.6654, 0.1656, 0.568], ["Ga", 0.8337, 0.4981, 0.5672], ["Ga", 0.0023, 0.8352, 0.5673], ["Ga", 0.9999, 0.3341, 0.5678], ["N", 0.0, 0.5, 0.5537], ["N", 0.1667, 0.8333, 0.5537], ["N", 0.0, 0.0, 0.5537], ["N", 0.1667, 0.3333, 0.5537], ["N", 0.3333, 0.6667, 0.5537], ["N", 0.3333, 0.1667, 0.5537], ["N", 0.5, 0.5, 0.5537], ["N", 0.6667, 0.8333, 0.5537], ["N", 0.5, 0.0, 0.5537], ["N", 0.6667, 0.3333, 0.5537], ["N", 0.8333, 0.6667, 0.5537], ["N", 0.8333, 0.1667, 0.5537], ["Ga", 0.0, 0.5, 0.51], ["Ga", 0.1667, 0.8333, 0.51], ["Ga", 0.0, 0.0, 0.51], ["Ga", 0.1667, 0.3333, 0.51], ["Ga", 0.3333, 0.6667, 0.51], ["Ga", 0.3333, 0.1667, 0.51], ["Ga", 0.5, 0.5, 0.51], ["Ga", 0.6667, 0.8333, 0.51], ["Ga", 0.5, 0.0, 0.51], ["Ga", 0.6667, 0.3333, 0.51], ["Ga", 0.8333, 0.6667, 0.51], ["Ga", 0.8333, 0.1667, 0.51], ["N", 0.1667, 0.6667, 0.4957], ["N", 0.3333, 1.0, 0.4957], ["N", 0.1667, 0.1667, 0.4957], ["N", 0.3333, 0.5, 0.4957], ["N", 0.5, 0.8333, 0.4957], ["N", 0.5, 0.3333, 0.4957], ["N", 0.6667, 0.6667, 0.4957], ["N", 0.8333, 1.0, 0.4957], ["N", 0.6667, 0.1667, 0.4957], ["N", 0.8333, 0.5, 0.4957], ["N", 0.0, 0.8333, 0.4957], ["N", 1.0, 0.3333, 0.4957], ["Ga", 0.1667, 0.6667, 0.4521], ["Ga", 0.3333, 1.0, 0.4521], ["Ga", 0.1667, 0.1667, 0.4521], ["Ga", 0.3333, 0.5, 0.4521], ["Ga", 0.5, 0.8333, 0.4521], ["Ga", 0.5, 0.3333, 0.4521], ["Ga", 0.6667, 0.6667, 0.4521], ["Ga", 0.8333, 1.0, 0.4521], ["Ga", 0.6667, 0.1667, 0.4521], ["Ga", 0.8333, 0.5, 0.4521], ["Ga", 0.0, 0.8333, 0.4521], ["Ga", 1.0, 0.3333, 0.4521], ["N", 0.0, 0.5, 0.4378], ["N", 0.1667, 0.8333, 0.4378], ["N", 0.0, 0.0, 0.4378], ["N", 0.1667, 0.3333, 0.4378], ["N", 0.3333, 0.6667, 0.4378], ["N", 0.3333, 0.1667, 0.4378], ["N", 0.5, 0.5, 0.4378], ["N", 0.6667, 0.8333, 0.4378], ["N", 0.5, 0.0, 0.4378], ["N", 0.6667, 0.3333, 0.4378], ["N", 0.8333, 0.6667, 0.4378], ["N", 0.8333, 0.1667, 0.4378], ["Ga", 0.0, 0.5, 0.3941], ["Ga", 0.1667, 0.8333, 0.3941], ["Ga", 0.0, 0.0, 0.3941], ["Ga", 0.1667, 0.3333, 0.3941], ["Ga", 0.3333, 0.6667, 0.3941], ["Ga", 0.3333, 0.1667, 0.3941], ["Ga", 0.5, 0.5, 0.3941], ["Ga", 0.6667, 0.8333, 0.3941], ["Ga", 0.5, 0.0, 0.3941], ["Ga", 0.6667, 0.3333, 0.3941], ["Ga", 0.8333, 0.6667, 0.3941], ["Ga", 0.8333, 0.1667, 0.3941], ["N", 0.1667, 0.6667, 0.3799], ["N", 0.3333, 1.0, 0.3799], ["N", 0.1667, 0.1667, 0.3799], ["N", 0.3333, 0.5, 0.3799], ["N", 0.5, 0.8333, 0.3799], ["N", 0.5, 0.3333, 0.3799], ["N", 0.6667, 0.6667, 0.3799], ["N", 0.8333, 1.0, 0.3799], ["N", 0.6667, 0.1667, 0.3799], ["N", 0.8333, 0.5, 0.3799], ["N", 0.0, 0.8333, 0.3799], ["N", 1.0, 0.3333, 0.3799], ["H", 0.3333, 1.0, 0.3571], ["H", 0.1667, 0.1667, 0.3571], ["H", 0.3333, 0.5, 0.3571], ["H", 0.5, 0.8333, 0.3571], ["H", 0.6667, 0.6667, 0.3571], ["H", 0.6667, 0.1667, 0.3571], ["H", 0.8333, 0.5, 0.3571], ["H", 0.0, 0.8333, 0.3571], ["H", 1.0, 0.3333, 0.3571], ["Ga", 0.006, 0.503, 0.9972], ["Ga", 0.1689, 0.8342, 0.0017], ["Ga", 0.0084, 0.0035, 0.999], ["Ga", 0.1727, 0.3369, 0.0037], ["Ga", 0.3354, 0.6695, 0.9986], ["Ga", 0.3454, 0.1666, 0.999], ["Ga", 0.4978, 0.4988, 0.0012], ["Ga", 0.6714, 0.8291, 0.9994], ["Ga", 0.5088, 0.9973, 1.0], ["Ga", 0.6767, 0.3369, 0.0004], ["Ga", 0.8328, 0.6599, 0.9987], ["Ga", 0.8399, 0.1667, 0.9991], ["N", 0.1688, 0.6677, 0.0145], ["N", 0.3413, 0.9994, 0.0141], ["N", 0.1774, 0.1678, 0.0141], ["N", 0.3363, 0.5047, 0.0157], ["N", 0.5051, 0.8316, 0.014], ["N", 0.5061, 0.3345, 0.0135], ["N", 0.6686, 0.6627, 0.0144], ["N", 0.8396, 1.0, 0.0136], ["N", 0.6733, 0.1666, 0.0139], ["N", 0.8403, 0.5006, 0.0144], ["N", 0.9983, 0.8321, 0.013], ["N", 0.0016, 0.3347, 0.0139], ["Ga", 0.1666, 0.6659, 0.0576], ["Ga", 0.3348, 0.0001, 0.0579], ["Ga", 0.1682, 0.1662, 0.0579], ["Ga", 0.3342, 0.5017, 0.0586], ["Ga", 0.5003, 0.8326, 0.0576], ["Ga", 0.5008, 0.3335, 0.0577], ["Ga", 0.6673, 0.6664, 0.0578], ["Ga", 0.8342, 0.0, 0.0574], ["Ga", 0.6678, 0.1667, 0.0577], ["Ga", 0.8348, 0.5005, 0.0577], ["Ga", 0.9988, 0.8327, 0.0574], ["Ga", 0.9991, 0.334, 0.0577], ["N", 0.0, 0.5, 0.0722], ["N", 0.1667, 0.8333, 0.0722], ["N", 0.0, 0.0, 0.0722], ["N", 0.1667, 0.3333, 0.0722], ["N", 0.3333, 0.6667, 0.0722], ["N", 0.3333, 0.1667, 0.0722], ["N", 0.5, 0.5, 0.0722], ["N", 0.6667, 0.8333, 0.0722], ["N", 0.5, 0.0, 0.0722], ["N", 0.6667, 0.3333, 0.0722], ["N", 0.8333, 0.6667, 0.0722], ["N", 0.8333, 0.1667, 0.0722], ["Ga", 0.0, 0.5, 0.1159], ["Ga", 0.1667, 0.8333, 0.1159], ["Ga", 0.0, 0.0, 0.1159], ["Ga", 0.1667, 0.3333, 0.1159], ["Ga", 0.3333, 0.6667, 0.1159], ["Ga", 0.3333, 0.1667, 0.1159], ["Ga", 0.5, 0.5, 0.1159], ["Ga", 0.6667, 0.8333, 0.1159], ["Ga", 0.5, 0.0, 0.1159], ["Ga", 0.6667, 0.3333, 0.1159], ["Ga", 0.8333, 0.6667, 0.1159], ["Ga", 0.8333, 0.1667, 0.1159], ["N", 0.1667, 0.6667, 0.1302], ["N", 0.3333, 1.0, 0.1302], ["N", 0.1667, 0.1667, 0.1302], ["N", 0.3333, 0.5, 0.1302], ["N", 0.5, 0.8333, 0.1302], ["N", 0.5, 0.3333, 0.1302], ["N", 0.6667, 0.6667, 0.1302], ["N", 0.8333, 1.0, 0.1302], ["N", 0.6667, 0.1667, 0.1302], ["N", 0.8333, 0.5, 0.1302], ["N", 0.0, 0.8333, 0.1302], ["N", 1.0, 0.3333, 0.1302], ["Ga", 0.1667, 0.6667, 0.1738], ["Ga", 0.3333, 1.0, 0.1738], ["Ga", 0.1667, 0.1667, 0.1738], ["Ga", 0.3333, 0.5, 0.1738], ["Ga", 0.5, 0.8333, 0.1738], ["Ga", 0.5, 0.3333, 0.1738], ["Ga", 0.6667, 0.6667, 0.1738], ["Ga", 0.8333, 1.0, 0.1738], ["Ga", 0.6667, 0.1667, 0.1738], ["Ga", 0.8333, 0.5, 0.1738], ["Ga", 0.0, 0.8333, 0.1738], ["Ga", 1.0, 0.3333, 0.1738], ["N", 0.0, 0.5, 0.1881], ["N", 0.1667, 0.8333, 0.1881], ["N", 0.0, 0.0, 0.1881], ["N", 0.1667, 0.3333, 0.1881], ["N", 0.3333, 0.6667, 0.1881], ["N", 0.3333, 0.1667, 0.1881], ["N", 0.5, 0.5, 0.1881], ["N", 0.6667, 0.8333, 0.1881], ["N", 0.5, 0.0, 0.1881], ["N", 0.6667, 0.3333, 0.1881], ["N", 0.8333, 0.6667, 0.1881], ["N", 0.8333, 0.1667, 0.1881], ["Ga", 0.0, 0.5, 0.2317], ["Ga", 0.1667, 0.8333, 0.2317], ["Ga", 0.0, 0.0, 0.2317], ["Ga", 0.1667, 0.3333, 0.2317], ["Ga", 0.3333, 0.6667, 0.2317], ["Ga", 0.3333, 0.1667, 0.2317], ["Ga", 0.5, 0.5, 0.2317], ["Ga", 0.6667, 0.8333, 0.2317], ["Ga", 0.5, 0.0, 0.2317], ["Ga", 0.6667, 0.3333, 0.2317], ["Ga", 0.8333, 0.6667, 0.2317], ["Ga", 0.8333, 0.1667, 0.2317], ["N", 0.1667, 0.6667, 0.246], ["N", 0.3333, 1.0, 0.246], ["N", 0.1667, 0.1667, 0.246], ["N", 0.3333, 0.5, 0.246], ["N", 0.5, 0.8333, 0.246], ["N", 0.5, 0.3333, 0.246], ["N", 0.6667, 0.6667, 0.246], ["N", 0.8333, 1.0, 0.246], ["N", 0.6667, 0.1667, 0.246], ["N", 0.8333, 0.5, 0.246], ["N", 0.0, 0.8333, 0.246], ["N", 1.0, 0.3333, 0.246], ["H", 0.3333, 1.0, 0.2688], ["H", 0.1667, 0.1667, 0.2688], ["H", 0.3333, 0.5, 0.2688], ["H", 0.5, 0.8333, 0.2688], ["H", 0.6667, 0.6667, 0.2688], ["H", 0.6667, 0.1667, 0.2688], ["H", 0.8333, 0.5, 0.2688], ["H", 0.0, 0.8333, 0.2688], ["H", 1.0, 0.3333, 0.2688], ["O", 0.8313, 0.1852, 0.6658], ["Zr", 0.8044, 0.6686, 0.8151], ["O", 0.4922, 0.3492, 0.7636], ["O", 0.4519, 0.6463, 0.7227], ["O", 0.6498, 0.4683, 0.908], ["N", 0.018, 0.8408, 0.838], ["O", 0.6573, 0.3353, 0.6661], ["Zr", 0.0177, 0.1138, 0.8767], ["O", 0.6579, 0.985, 0.7204], ["Zr", 0.4756, 0.2764, 0.6944], ["N", 0.985, 0.516, 0.6691], ["N", 0.6786, 0.8178, 0.9575], ["Zr", 0.195, 0.0125, 0.931], ["O", 0.1595, 0.503, 0.7234], ["N", 0.313, 0.6674, 0.9568], ["N", 0.969, 0.7118, 0.7827], ["O", 0.7911, 0.6107, 0.958], ["Zr", 0.841, 0.4759, 0.9281], ["O", 0.1519, 0.8352, 0.6684], ["Zr", 0.1298, 0.5302, 0.8624], ["Zr", 0.891, 0.7573, 0.8796], ["O", 0.7454, 0.464, 0.797], ["O", 0.8464, 0.297, 0.7749], ["Al", 0.035, 0.195, 0.9447], ["O", 0.4466, 0.0464, 0.8546], ["Zr", 0.1445, 0.7563, 0.8082], ["O", 0.5566, 0.8959, 0.8973], ["O", 0.3092, 0.1208, 0.7206], ["Zr", 0.6495, 0.0871, 0.8718], ["O", 0.293, 0.2452, 0.801], ["O", 0.1695, 0.2746, 0.7205], ["Zr", 0.5557, 0.7373, 0.8719], ["O", 0.1647, 0.357, 0.6641], ["O", 0.5414, 0.163, 0.7856], ["O", 0.9151, 0.509, 0.7254], ["O", 0.6332, 0.2498, 0.7198], ["O", 0.4298, 0.4025, 0.7191], ["O", 0.9459, 0.0903, 0.8292], ["O", 0.239, 0.8812, 0.9052], ["O", 0.6838, 0.321, 0.9589], ["Zr", 0.1391, 0.9899, 0.6931], ["Zr", 0.6863, 0.1477, 0.7511], ["Zr", 0.3032, 0.507, 0.9347], ["O", 0.6065, 0.1903, 0.9062], ["O", 0.4476, 0.3758, 0.8469], ["O", 0.6382, 0.3069, 0.8492], ["Zr", 0.9576, 0.2692, 0.8113], ["O", 0.2039, 0.572, 0.9035], ["Al", 0.0575, 0.3222, 0.7381], ["O", 0.8594, 0.8779, 0.79], ["O", 0.121, 0.027, 0.7664], ["O", 0.9642, 0.6685, 0.9088], ["O", 0.3244, 0.4801, 0.7738], ["O", 0.9501, 0.9769, 0.7187], ["Zr", 0.4708, 0.9932, 0.8113], ["Zr", 0.9155, 0.5095, 0.7708], ["O", 0.9259, 0.4318, 0.883], ["O", 0.8631, 0.1491, 0.9563], ["Zr", 0.9344, 0.8349, 0.7504], ["Zr", 0.4851, 0.834, 0.6945], ["O", 0.1793, 0.1212, 0.8505], ["Zr", 0.0826, 0.0267, 0.8112], ["O", 0.1382, 0.3698, 0.838], ["O", 0.9987, 0.0141, 0.6655], ["O", 0.4672, 0.5807, 0.9046], ["O", 0.5805, 0.9179, 0.839], ["O", 0.346, 0.8161, 0.7891], ["O", 0.5646, 0.5385, 0.8023], ["Al", 0.5441, 0.1674, 0.9441], ["O", 0.4612, 0.4426, 0.6664], ["Zr", 0.8356, 0.0344, 0.6936], ["O", 0.0562, 0.0523, 0.9576], ["Zr", 0.6781, 0.8623, 0.8054], ["O", 0.4771, 0.9657, 0.667], ["N", 0.0427, 0.9595, 0.8954], ["O", 0.1891, 0.7245, 0.8499], ["O", 0.5538, 0.0212, 0.9577], ["N", 0.7092, 0.7584, 0.8418], ["O", 0.3731, 0.6077, 0.8469], ["Zr", 0.1654, 0.6994, 0.9338], ["O", 0.7314, 0.7688, 0.9004], ["O", 0.1651, 0.8549, 0.9605], ["O", 0.824, 0.5766, 0.852], ["O", 0.0584, 0.8072, 0.7195], ["O", 0.7963, 0.2165, 0.8414], ["Zr", 0.5407, 0.5576, 0.7546], ["O", 0.3176, 0.1437, 0.6657], ["Zr", 0.5379, 0.3325, 0.8069], ["Zr", 0.2732, 0.2346, 0.7545], ["O", 0.6788, 0.869, 0.6695], ["O", 0.3113, 0.7816, 0.7213], ["O", 0.7403, 0.6706, 0.7441], ["O", 0.0602, 0.2572, 0.7741], ["O", 0.4666, 0.4995, 0.9599], ["Zr", 0.3428, 0.4471, 0.8202], ["O", 0.1672, 0.3431, 0.9625], ["O", 0.1264, 0.592, 0.7766], ["O", 0.8174, 0.0737, 0.8934], ["O", 0.975, 0.4717, 0.8237], ["N", 0.001, 0.5236, 0.9552], ["Zr", 0.6417, 0.6328, 0.9359], ["O", 0.1079, 0.2557, 0.9088], ["O", 0.3337, 0.1501, 0.898], ["O", 0.2624, 0.9702, 0.8143], ["O", 0.5342, 0.7336, 0.7764], ["O", 0.8852, 0.229, 0.7213], ["Al", 0.8265, 0.411, 0.8494], ["Zr", 0.3246, 0.6638, 0.7576], ["Zr", 0.3072, 0.463, 0.6936], ["O", 0.3811, 0.1491, 0.9572], ["Zr", 0.6907, 0.9724, 0.9338], ["O", 0.3513, 0.6565, 0.668], ["Zr", 0.8249, 0.3483, 0.691], ["Zr", 0.1018, 0.6567, 0.702], ["O", 0.6553, 0.0162, 0.7853], ["Zr", 0.5155, 0.3098, 0.8825], ["Zr", 0.226, 0.9687, 0.8648]]}, "structure_after_r2scan": {"lattice_angstrom": [[9.567, 5.524, 0.0], [-9.567, 5.524, 0.0], [0.0, 0.0, 44.829]], "sites_fractional": [["Ga", 0.0012, 0.5012, 0.6282], ["Ga", 0.1674, 0.8323, 0.6276], ["Ga", 0.999, 0.0042, 0.6252], ["Ga", 0.1635, 0.3341, 0.6249], ["Ga", 0.3341, 0.663, 0.6268], ["Ga", 0.329, 0.1634, 0.6249], ["Ga", 0.4909, 0.4896, 0.6274], ["Ga", 0.6662, 0.8374, 0.6282], ["Ga", 0.4953, 0.9963, 0.6271], ["Ga", 0.6617, 0.3316, 0.6248], ["Ga", 0.8322, 0.6653, 0.6194], ["Ga", 0.8317, 0.1703, 0.6247], ["N", 0.1679, 0.667, 0.6128], ["N", 0.3302, 0.9967, 0.6116], ["N", 0.1652, 0.1674, 0.6108], ["N", 0.3336, 0.4997, 0.6108], ["N", 0.4999, 0.8314, 0.6121], ["N", 0.4964, 0.3295, 0.6108], ["N", 0.6623, 0.6652, 0.6142], ["N", 0.8307, 0.0008, 0.6118], ["N", 0.6613, 0.1641, 0.6117], ["N", 0.8314, 0.4982, 0.6112], ["N", 0.9997, 0.8343, 0.612], ["N", 0.997, 0.3358, 0.6109], ["Ga", 0.1672, 0.6667, 0.5689], ["Ga", 0.3334, 0.9995, 0.5683], ["Ga", 0.1671, 0.1676, 0.5678], ["Ga", 0.3333, 0.5004, 0.568], ["Ga", 0.4997, 0.833, 0.5687], ["Ga", 0.4993, 0.3328, 0.5678], ["Ga", 0.6638, 0.6665, 0.5683], ["Ga", 0.8326, 0.0001, 0.5682], ["Ga", 0.6653, 0.1655, 0.5682], ["Ga", 0.8336, 0.4981, 0.5674], ["Ga", 0.0022, 0.8352, 0.5676], ["Ga", 0.9999, 0.3341, 0.568], ["N", 0.0, 0.5, 0.5537], ["N", 0.1667, 0.8333, 0.5537], ["N", 0.0, 0.0, 0.5537], ["N", 0.1667, 0.3333, 0.5537], ["N", 0.3333, 0.6667, 0.5537], ["N", 0.3333, 0.1667, 0.5537], ["N", 0.5, 0.5, 0.5537], ["N", 0.6667, 0.8333, 0.5537], ["N", 0.5, 0.0, 0.5537], ["N", 0.6667, 0.3333, 0.5537], ["N", 0.8333, 0.6667, 0.5537], ["N", 0.8333, 0.1667, 0.5537], ["Ga", 0.0, 0.5, 0.51], ["Ga", 0.1667, 0.8333, 0.51], ["Ga", 0.0, 0.0, 0.51], ["Ga", 0.1667, 0.3333, 0.51], ["Ga", 0.3333, 0.6667, 0.51], ["Ga", 0.3333, 0.1667, 0.51], ["Ga", 0.5, 0.5, 0.51], ["Ga", 0.6667, 0.8333, 0.51], ["Ga", 0.5, 0.0, 0.51], ["Ga", 0.6667, 0.3333, 0.51], ["Ga", 0.8333, 0.6667, 0.51], ["Ga", 0.8333, 0.1667, 0.51], ["N", 0.1667, 0.6667, 0.4957], ["N", 0.3333, 1.0, 0.4957], ["N", 0.1667, 0.1667, 0.4957], ["N", 0.3333, 0.5, 0.4957], ["N", 0.5, 0.8333, 0.4957], ["N", 0.5, 0.3333, 0.4957], ["N", 0.6667, 0.6667, 0.4957], ["N", 0.8333, 1.0, 0.4957], ["N", 0.6667, 0.1667, 0.4957], ["N", 0.8333, 0.5, 0.4957], ["N", 0.0, 0.8333, 0.4957], ["N", 1.0, 0.3333, 0.4957], ["Ga", 0.1667, 0.6667, 0.4521], ["Ga", 0.3333, 1.0, 0.4521], ["Ga", 0.1667, 0.1667, 0.4521], ["Ga", 0.3333, 0.5, 0.4521], ["Ga", 0.5, 0.8333, 0.4521], ["Ga", 0.5, 0.3333, 0.4521], ["Ga", 0.6667, 0.6667, 0.4521], ["Ga", 0.8333, 1.0, 0.4521], ["Ga", 0.6667, 0.1667, 0.4521], ["Ga", 0.8333, 0.5, 0.4521], ["Ga", 0.0, 0.8333, 0.4521], ["Ga", 1.0, 0.3333, 0.4521], ["N", 0.0, 0.5, 0.4378], ["N", 0.1667, 0.8333, 0.4378], ["N", 0.0, 0.0, 0.4378], ["N", 0.1667, 0.3333, 0.4378], ["N", 0.3333, 0.6667, 0.4378], ["N", 0.3333, 0.1667, 0.4378], ["N", 0.5, 0.5, 0.4378], ["N", 0.6667, 0.8333, 0.4378], ["N", 0.5, 0.0, 0.4378], ["N", 0.6667, 0.3333, 0.4378], ["N", 0.8333, 0.6667, 0.4378], ["N", 0.8333, 0.1667, 0.4378], ["Ga", 0.0, 0.5, 0.3941], ["Ga", 0.1667, 0.8333, 0.3941], ["Ga", 0.0, 0.0, 0.3941], ["Ga", 0.1667, 0.3333, 0.3941], ["Ga", 0.3333, 0.6667, 0.3941], ["Ga", 0.3333, 0.1667, 0.3941], ["Ga", 0.5, 0.5, 0.3941], ["Ga", 0.6667, 0.8333, 0.3941], ["Ga", 0.5, 0.0, 0.3941], ["Ga", 0.6667, 0.3333, 0.3941], ["Ga", 0.8333, 0.6667, 0.3941], ["Ga", 0.8333, 0.1667, 0.3941], ["N", 0.1667, 0.6667, 0.3799], ["N", 0.3333, 1.0, 0.3799], ["N", 0.1667, 0.1667, 0.3799], ["N", 0.3333, 0.5, 0.3799], ["N", 0.5, 0.8333, 0.3799], ["N", 0.5, 0.3333, 0.3799], ["N", 0.6667, 0.6667, 0.3799], ["N", 0.8333, 1.0, 0.3799], ["N", 0.6667, 0.1667, 0.3799], ["N", 0.8333, 0.5, 0.3799], ["N", 0.0, 0.8333, 0.3799], ["N", 1.0, 0.3333, 0.3799], ["H", 0.3333, 1.0, 0.3571], ["H", 0.1667, 0.1667, 0.3571], ["H", 0.3333, 0.5, 0.3571], ["H", 0.5, 0.8333, 0.3571], ["H", 0.6667, 0.6667, 0.3571], ["H", 0.6667, 0.1667, 0.3571], ["H", 0.8333, 0.5, 0.3571], ["H", 0.0, 0.8333, 0.3571], ["H", 1.0, 0.3333, 0.3571], ["Ga", 0.0023, 0.5036, 0.9971], ["Ga", 0.1667, 0.8353, 0.0019], ["Ga", 0.0057, 0.0044, 0.9992], ["Ga", 0.1704, 0.3375, 0.0038], ["Ga", 0.3321, 0.6701, 0.9987], ["Ga", 0.3424, 0.1671, 0.9991], ["Ga", 0.4955, 0.5002, 0.0012], ["Ga", 0.6689, 0.8308, 0.9994], ["Ga", 0.5063, 0.9985, 0.0003], ["Ga", 0.6741, 0.3376, 0.0005], ["Ga", 0.8294, 0.6606, 0.9988], ["Ga", 0.8376, 0.1675, 0.9994], ["N", 0.1658, 0.6684, 0.0146], ["N", 0.3391, 0.0004, 0.0143], ["N", 0.1753, 0.1685, 0.0142], ["N", 0.3339, 0.5055, 0.0158], ["N", 0.5024, 0.8326, 0.0141], ["N", 0.5038, 0.3355, 0.0136], ["N", 0.6662, 0.6641, 0.0146], ["N", 0.8377, 0.0011, 0.0138], ["N", 0.6714, 0.1677, 0.0141], ["N", 0.8373, 0.5014, 0.0146], ["N", 0.9958, 0.833, 0.0131], ["N", 0.9996, 0.3356, 0.0141], ["Ga", 0.1663, 0.6659, 0.0576], ["Ga", 0.3346, 0.0002, 0.0579], ["Ga", 0.1681, 0.1663, 0.0579], ["Ga", 0.3339, 0.5018, 0.0586], ["Ga", 0.5, 0.8328, 0.0575], ["Ga", 0.5005, 0.3336, 0.0576], ["Ga", 0.6671, 0.6666, 0.0577], ["Ga", 0.8339, 0.0001, 0.0574], ["Ga", 0.6677, 0.1668, 0.0577], ["Ga", 0.8346, 0.5006, 0.0576], ["Ga", 0.9984, 0.8329, 0.0574], ["Ga", 0.9988, 0.3341, 0.0577], ["N", 0.0, 0.5, 0.0722], ["N", 0.1667, 0.8333, 0.0722], ["N", 0.0, 0.0, 0.0722], ["N", 0.1667, 0.3333, 0.0722], ["N", 0.3333, 0.6667, 0.0722], ["N", 0.3333, 0.1667, 0.0722], ["N", 0.5, 0.5, 0.0722], ["N", 0.6667, 0.8333, 0.0722], ["N", 0.5, 0.0, 0.0722], ["N", 0.6667, 0.3333, 0.0722], ["N", 0.8333, 0.6667, 0.0722], ["N", 0.8333, 0.1667, 0.0722], ["Ga", 0.0, 0.5, 0.1159], ["Ga", 0.1667, 0.8333, 0.1159], ["Ga", 0.0, 0.0, 0.1159], ["Ga", 0.1667, 0.3333, 0.1159], ["Ga", 0.3333, 0.6667, 0.1159], ["Ga", 0.3333, 0.1667, 0.1159], ["Ga", 0.5, 0.5, 0.1159], ["Ga", 0.6667, 0.8333, 0.1159], ["Ga", 0.5, 0.0, 0.1159], ["Ga", 0.6667, 0.3333, 0.1159], ["Ga", 0.8333, 0.6667, 0.1159], ["Ga", 0.8333, 0.1667, 0.1159], ["N", 0.1667, 0.6667, 0.1302], ["N", 0.3333, 1.0, 0.1302], ["N", 0.1667, 0.1667, 0.1302], ["N", 0.3333, 0.5, 0.1302], ["N", 0.5, 0.8333, 0.1302], ["N", 0.5, 0.3333, 0.1302], ["N", 0.6667, 0.6667, 0.1302], ["N", 0.8333, 1.0, 0.1302], ["N", 0.6667, 0.1667, 0.1302], ["N", 0.8333, 0.5, 0.1302], ["N", 0.0, 0.8333, 0.1302], ["N", 1.0, 0.3333, 0.1302], ["Ga", 0.1667, 0.6667, 0.1738], ["Ga", 0.3333, 1.0, 0.1738], ["Ga", 0.1667, 0.1667, 0.1738], ["Ga", 0.3333, 0.5, 0.1738], ["Ga", 0.5, 0.8333, 0.1738], ["Ga", 0.5, 0.3333, 0.1738], ["Ga", 0.6667, 0.6667, 0.1738], ["Ga", 0.8333, 1.0, 0.1738], ["Ga", 0.6667, 0.1667, 0.1738], ["Ga", 0.8333, 0.5, 0.1738], ["Ga", 0.0, 0.8333, 0.1738], ["Ga", 1.0, 0.3333, 0.1738], ["N", 0.0, 0.5, 0.1881], ["N", 0.1667, 0.8333, 0.1881], ["N", 0.0, 0.0, 0.1881], ["N", 0.1667, 0.3333, 0.1881], ["N", 0.3333, 0.6667, 0.1881], ["N", 0.3333, 0.1667, 0.1881], ["N", 0.5, 0.5, 0.1881], ["N", 0.6667, 0.8333, 0.1881], ["N", 0.5, 0.0, 0.1881], ["N", 0.6667, 0.3333, 0.1881], ["N", 0.8333, 0.6667, 0.1881], ["N", 0.8333, 0.1667, 0.1881], ["Ga", 0.0, 0.5, 0.2317], ["Ga", 0.1667, 0.8333, 0.2317], ["Ga", 0.0, 0.0, 0.2317], ["Ga", 0.1667, 0.3333, 0.2317], ["Ga", 0.3333, 0.6667, 0.2317], ["Ga", 0.3333, 0.1667, 0.2317], ["Ga", 0.5, 0.5, 0.2317], ["Ga", 0.6667, 0.8333, 0.2317], ["Ga", 0.5, 0.0, 0.2317], ["Ga", 0.6667, 0.3333, 0.2317], ["Ga", 0.8333, 0.6667, 0.2317], ["Ga", 0.8333, 0.1667, 0.2317], ["N", 0.1667, 0.6667, 0.246], ["N", 0.3333, 1.0, 0.246], ["N", 0.1667, 0.1667, 0.246], ["N", 0.3333, 0.5, 0.246], ["N", 0.5, 0.8333, 0.246], ["N", 0.5, 0.3333, 0.246], ["N", 0.6667, 0.6667, 0.246], ["N", 0.8333, 1.0, 0.246], ["N", 0.6667, 0.1667, 0.246], ["N", 0.8333, 0.5, 0.246], ["N", 0.0, 0.8333, 0.246], ["N", 1.0, 0.3333, 0.246], ["H", 0.3333, 1.0, 0.2688], ["H", 0.1667, 0.1667, 0.2688], ["H", 0.3333, 0.5, 0.2688], ["H", 0.5, 0.8333, 0.2688], ["H", 0.6667, 0.6667, 0.2688], ["H", 0.6667, 0.1667, 0.2688], ["H", 0.8333, 0.5, 0.2688], ["H", 0.0, 0.8333, 0.2688], ["H", 1.0, 0.3333, 0.2688], ["O", 0.8291, 0.1842, 0.666], ["Zr", 0.7941, 0.664, 0.8156], ["O", 0.4857, 0.3468, 0.7641], ["O", 0.4476, 0.6447, 0.7232], ["O", 0.6395, 0.4652, 0.9092], ["N", 0.0087, 0.8372, 0.8383], ["O", 0.6554, 0.3332, 0.6662], ["Zr", 0.0124, 0.1171, 0.8764], ["O", 0.6533, 0.9835, 0.7205], ["Zr", 0.473, 0.2758, 0.6949], ["N", 0.9821, 0.5152, 0.6693], ["N", 0.6733, 0.8201, 0.9576], ["Zr", 0.1877, 0.0121, 0.931], ["O", 0.1556, 0.5012, 0.7235], ["N", 0.306, 0.6681, 0.9572], ["N", 0.9603, 0.7073, 0.7834], ["O", 0.7826, 0.6115, 0.9588], ["Zr", 0.8337, 0.4747, 0.9277], ["O", 0.1505, 0.8343, 0.6688], ["Zr", 0.1243, 0.5291, 0.863], ["Zr", 0.884, 0.759, 0.8797], ["O", 0.7385, 0.4599, 0.7982], ["O", 0.8389, 0.2954, 0.7754], ["Al", 0.0309, 0.1965, 0.9448], ["O", 0.439, 0.0454, 0.8547], ["Zr", 0.135, 0.7487, 0.8088], ["O", 0.552, 0.8994, 0.8975], ["O", 0.3057, 0.1206, 0.7209], ["Zr", 0.6447, 0.0901, 0.8716], ["O", 0.2875, 0.2444, 0.8016], ["O", 0.1649, 0.2729, 0.7209], ["Zr", 0.5483, 0.739, 0.8719], ["O", 0.1634, 0.3536, 0.6644], ["O", 0.5316, 0.1599, 0.7864], ["O", 0.9104, 0.5082, 0.725], ["O", 0.6293, 0.2506, 0.7202], ["O", 0.4257, 0.4008, 0.7195], ["O", 0.9384, 0.0892, 0.8288], ["O", 0.2286, 0.8789, 0.9055], ["O", 0.6785, 0.3212, 0.9593], ["Zr", 0.1377, 0.9893, 0.6935], ["Zr", 0.6798, 0.1459, 0.7513], ["Zr", 0.2972, 0.5081, 0.9348], ["O", 0.5993, 0.1892, 0.9066], ["O", 0.4393, 0.3732, 0.8478], ["O", 0.6318, 0.3043, 0.8503], ["Zr", 0.9535, 0.27, 0.8114], ["O", 0.1963, 0.572, 0.9042], ["Al", 0.0534, 0.3209, 0.7382], ["O", 0.8546, 0.877, 0.7902], ["O", 0.116, 0.0254, 0.7668], ["O", 0.9537, 0.6688, 0.9094], ["O", 0.3189, 0.4794, 0.7742], ["O", 0.9425, 0.9734, 0.7194], ["Zr", 0.4596, 0.9885, 0.8114], ["Zr", 0.9063, 0.5073, 0.7704], ["O", 0.9184, 0.4325, 0.8836], ["O", 0.8592, 0.1495, 0.9569], ["Zr", 0.9294, 0.8318, 0.7509], ["Zr", 0.4821, 0.8314, 0.6948], ["O", 0.1721, 0.1183, 0.8507], ["Zr", 0.0754, 0.023, 0.8115], ["O", 0.1306, 0.3656, 0.8392], ["O", 0.9972, 0.0132, 0.666], ["O", 0.4616, 0.5844, 0.9052], ["O", 0.5756, 0.9199, 0.8392], ["O", 0.3361, 0.8097, 0.7896], ["O", 0.5552, 0.5332, 0.803], ["Al", 0.5389, 0.1681, 0.9443], ["O", 0.4592, 0.4413, 0.6668], ["Zr", 0.8322, 0.033, 0.6941], ["O", 0.0524, 0.0542, 0.9581], ["Zr", 0.6755, 0.8651, 0.8054], ["O", 0.477, 0.9652, 0.6673], ["N", 0.0341, 0.9608, 0.8959], ["O", 0.1818, 0.7234, 0.851], ["O", 0.5507, 0.0236, 0.9584], ["N", 0.6985, 0.7558, 0.8416], ["O", 0.3632, 0.604, 0.8478], ["Zr", 0.158, 0.6998, 0.9339], ["O", 0.7236, 0.7699, 0.9003], ["O", 0.1609, 0.8551, 0.9609], ["O", 0.8133, 0.5736, 0.8527], ["O", 0.056, 0.8077, 0.72], ["O", 0.7946, 0.2203, 0.8418], ["Zr", 0.5341, 0.5553, 0.7551], ["O", 0.3166, 0.1415, 0.6659], ["Zr", 0.5299, 0.329, 0.8074], ["Zr", 0.2679, 0.2328, 0.7552], ["O", 0.6767, 0.8664, 0.6699], ["O", 0.3077, 0.7795, 0.7214], ["O", 0.7354, 0.6644, 0.7458], ["O", 0.0557, 0.2576, 0.7744], ["O", 0.462, 0.5039, 0.9604], ["Zr", 0.3366, 0.4445, 0.8209], ["O", 0.1625, 0.344, 0.9628], ["O", 0.117, 0.5876, 0.7762], ["O", 0.8132, 0.0785, 0.8936], ["O", 0.9719, 0.4751, 0.8244], ["N", 0.9919, 0.5229, 0.9555], ["Zr", 0.6364, 0.6345, 0.9358], ["O", 0.1027, 0.2566, 0.9089], ["O", 0.3264, 0.1482, 0.8984], ["O", 0.252, 0.9638, 0.8148], ["O", 0.5295, 0.7322, 0.7771], ["O", 0.8805, 0.2277, 0.7219], ["Al", 0.8206, 0.4111, 0.8496], ["Zr", 0.3183, 0.6608, 0.7581], ["Zr", 0.3043, 0.4614, 0.6939], ["O", 0.3758, 0.1486, 0.9576], ["Zr", 0.6857, 0.9749, 0.9338], ["O", 0.3505, 0.6544, 0.6682], ["Zr", 0.8221, 0.347, 0.691], ["Zr", 0.0983, 0.6567, 0.7024], ["O", 0.6446, 0.0143, 0.7852], ["Zr", 0.508, 0.3088, 0.883], ["Zr", 0.2201, 0.9675, 0.8649]]}, "definitions": "The barrier for holes is the channel's valence edge less the insulator's, and that for electrons is the insulator's conduction edge less the channel's. By our own rule, the glass's valence edge passes over one filled level for every 20 anions, which in oxides usually puts it 0.2 to 0.7 eV under the highest, and with nitrogen can put it further. Its conduction edge passes over up to as many empty levels that are spread over fewer than ten atoms.", "run_times": ["r²SCAN and HSE06 on the channel's crystal (4 atoms): 11 s on 16 vCPUs (Intel Xeon).", "melt, quench and vibrations of the glass with PET-MAD, 6 runs (103 atoms): 1,138 to 2,050 s each on 4 vCPUs (AMD EPYC, Intel Xeon).", "r²SCAN relaxation of the glass in the DFT code, 6 runs (103 atoms): 181 to 484 s each on 16 vCPUs (AMD EPYC, Intel Xeon).", "levels of the glass in the DFT code, once with HSE06 and twice with dielectric-dependent PBE0, 6 runs (103 atoms): 314 to 489 s each on 16 vCPUs (Intel Xeon).", "melt and quench of the insulator on the channel with PET-MAD, 10 runs (285 atoms): 748 to 1,606 s each on 16 vCPUs (AMD EPYC, Intel Xeon).", "r²SCAN relaxation of the stack in the DFT code, 10 runs (375 atoms): 506 to 958 s each on 16 vCPUs (Intel Xeon)."]}